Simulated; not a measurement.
{"formula": "Ti3Ir2Ga", "space_group": "P4/mmm", "property": "magnetic ordering temperature, exchange couplings and magnons", "method": {"name": "r²SCAN linear response, with a classical Monte Carlo", "program": "The DFT code and UppASD 6.0.2"}, "notes": ["The spins are turned slightly, with all the electrons free to relax, and the energy is mapped on E = −Σ J e·e over pairs of unit vectors, so a positive J favours parallel spins.", "The Curie–Weiss temperature is much rougher than an ordering temperature, and can have the wrong sign where couplings compete.", "A coupling's neighbours are the number of such pairs that an atom of its first site has, on average.", "An element's sites are numbered as they come in the structure.", "The values leave out spin–orbit coupling.", "The remaining notes are on the crystal's structure and ground state.", "r²SCAN can give a metal moments that are too large, or that the real one lacks, and can choose the wrong order."], "caution": "Some of these results are doubtful; see the notes after them.", "structure": {"cell": {"a": 2.897, "c": 10.994}, "sites": [["Ti", "1a", 0, 0, 0], ["Ti", "2g", 0, 0, 0.3171], ["Ir", "2h", 0.5, 0.5, 0.1523], ["Ga", "1d", 0.5, 0.5, 0.5]], "relaxed_in": "r²SCAN", "starting_structure": "a calculated one from the Alexandria database"}, "values": {"neel_temperature_K": 144, "mean_field_temperature_K": 262, "curie_weiss_temperature_K": 241, "model_keeps_the_order": true, "magnon_bandwidth_meV": 541, "fastest_magnon_speed_km_per_s": null, "slowest_magnon_speed_km_per_s": null, "mean_spins_with_what_they_induce_μB": {"Ti2": 0.61}, "chief_couplings": [{"pair": "Ti2–Ti2", "distance_Å": 2.9, "neighbours": 4, "spins": "parallel", "J_meV": 20.8}, {"pair": "Ti2–Ti2", "distance_Å": 4.02, "neighbours": 1, "spins": "opposed", "J_meV": 3.1}, {"pair": "Ti2–Ti2", "distance_Å": 4.1, "neighbours": 4, "spins": "parallel", "J_meV": -5.9}, {"pair": "Ti2–Ti2", "distance_Å": 4.96, "neighbours": 4, "spins": "opposed", "J_meV": 1.3}, {"pair": "Ti2–Ti2", "distance_Å": 5.74, "neighbours": 4, "spins": "opposed", "J_meV": -2.2}, {"pair": "Ti2–Ti2", "distance_Å": 5.79, "neighbours": 4, "spins": "parallel", "J_meV": 1.8}, {"pair": "Ti2–Ti2", "distance_Å": 9.07, "neighbours": 4, "spins": "parallel", "J_meV": 0.6}]}, "ground_state": {"method": "r²SCAN", "program": "dft", "energy_above_hull_meV_per_atom": 40, "magnetic_order": "antiferromagnetic", "kind_of_order_is_decided_in_this_method": false}, "notes_on_the_results": {"notes": ["In this calculation it is a metal.", "All of one atom's couplings add up to: Ti2 +67.7 meV. In such a sum each counts as positive where it favours this order. The model fades them out between 12 and 24 Å, and each sum is of the faded ones, though the chief couplings are given whole. In the model, parallel spins lie 2.7 meV per spin above this order, with the structure held.", "In the model this order is stable against every small turn, so no spiral, canting or other order lies lower.", "Moments this small change their size as they turn, which the model leaves out, so the temperatures may be wrong by a factor of two or more. Couplings that oppose this order cancel 44% of those that favour it. The Monte Carlo's figure is sensitive to errors in that share.", "The magnons are from linear spin-wave theory without anisotropy. The higher magnons would be broadened by the electrons' spin flips. The model holds these small moments at a fixed size, so its magnons may be far off.", "The response is on a k-mesh of 867 points, with a smearing of 0.1 eV.", "A metal's distant couplings converge slowly. In our test on 142 metals of up to 16 atoms, by the force theorem, a k-mesh 1.5 times as fine, with the couplings faded out by 36 Å, changed the mean-field temperature by a median 1%. It changed those stiffnesses and magnon speeds that we would give as values by a median 3%, and one in ten by over 14%, and it reversed the order's stability against small turns in 9 of the metals.", "With all its spins parallel, the crystal lies 1.1 meV per spin above this order in r²SCAN, which is far less than in the model. The long magnons' speed rests on that energy, so the model's, 8.5 to 18 km/s, isn't given as a value.", "The remaining notes are on the crystal's structure and ground state.", "The magnetic order is undecided, since the lowest states are too close to rank with confidence."]}, "run_times": {"this_property": ["r²SCAN single point (12 atoms, 98 k-points, spin-polarised, light settings): 10 s on 4 vCPUs (AMD EPYC).", "r²SCAN single point with exchange couplings (12 atoms, 867 k-points, spin-polarised): 31 min on 16 vCPUs (Intel Xeon).", "UppASD, classical Heisenberg Monte Carlo temperature scan with the model's ground state and spin waves (4 spins and 2,576 couplings per cell, supercells of some thousands of spins): 13 min on 4 vCPUs (AMD EPYC).", "Together these used 9.1 vCPU-hours."]}}